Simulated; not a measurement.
{"formula": "BaZnP2O7", "space_group": "P-1", "property": "relaxed structure and ground state", "method": {"name": "LDA", "program": "dft", "in_general": "The crystal is relaxed with density functional theory in a plane-wave PAW code, using LDA, the local density approximation, with spin. DFT starts from a learned potential's guess (PET-MAD or PET-OMat) where that lies near the starting structure, and from the starting structure too where the guess goes far. A few collinear magnetic orders are tried wherever a moment survives, and the relaxation keeps the starting symmetry unless such an order lowers it. All this is at 0 K, for perfectly ordered crystals, without zero-point energy, spin–orbit coupling, a Hubbard U or long-range dispersion forces.", "caveats": ["Its PAW files were made for PBE, and in tests two programs' LDA formation energies typically differed by 0.01 eV per atom, and by 0.02 in oxides."]}, "values": {"volume_Å3_per_atom": 12.4, "density_g_per_cm3": 4.59, "formation_energy_eV_per_atom": -2.725, "band_gap_eV": 4.74, "least_direct_gap_eV": 4.74, "magnetic_order": "none"}, "structure": {"cell": {"a": 5.233, "b": 7.193, "c": 7.455, "alpha": 102.43, "beta": 92.65, "gamma": 94.24}, "sites": [["Ba", "2i", 0.1981, 0.2752, 0.4306], ["Zn", "2i", 0.1996, 0.1124, 0.8947], ["P", "2i", 0.2998, 0.7683, 0.29], ["P", "2i", 0.2939, 0.684, 0.8997], ["O", "2i", 0.0669, 0.8865, 0.3006], ["O", "2i", 0.1081, 0.8434, 0.9072], ["O", "2i", 0.2092, 0.5132, 0.7521], ["O", "2i", 0.2723, 0.622, 0.0932], ["O", "2i", 0.2989, 0.651, 0.4349], ["O", "2i", 0.4292, 0.2339, 0.1051], ["O", "2i", 0.4504, 0.1061, 0.7001]], "relaxed_in": "LDA", "starting_structure": "a measured one from the Crystallography Open Database", "before_relaxation": {"space_group": "P-1", "cell": {"a": 5.316, "b": 7.309, "c": 7.579, "alpha": 102.68, "beta": 92.13, "gamma": 94.08}, "sites": [["Ba", "2i", 0.2067, 0.2754, 0.4304], ["Zn", "2i", 0.204, 0.1113, 0.8931], ["P", "2i", 0.2926, 0.7691, 0.2865], ["P", "2i", 0.2939, 0.6866, 0.9006], ["O", "2i", 0.0631, 0.8865, 0.2984], ["O", "2i", 0.1105, 0.8422, 0.9039], ["O", "2i", 0.219, 0.516, 0.7547], ["O", "2i", 0.2679, 0.6269, 0.0913], ["O", "2i", 0.2895, 0.652, 0.4279], ["O", "2i", 0.4336, 0.2314, 0.1021], ["O", "2i", 0.4628, 0.107, 0.7022]]}}, "measured": ["Measured at an unlisted temperature: a = 5.316 Å, b = 7.309 Å, c = 7.579 Å, α = 102.68°, β = 92.13° and γ = 94.08° (Zhurnal Neorganicheskoi Khimii 36, 847, 1991; COD 1535769). The relaxed volume is 4.7% smaller. In the measured cell, the relaxed fractional coordinates put every atom within 0.08 Å of its measured place."], "notes_on_the_results": {"notes": ["Relaxed BaZnP₂O₇: space group P-1, 22 atoms in the primitive cell, 12.40 Å³ per atom, 4.59 g/cm³", "Neighbours: Ba has 10 O at 2.62 to 3.13 Å [1 more O at 3.41 Å]. Zn has 5 O at 1.94 to 2.23 Å [distorted ZnO₅ square pyramid]. P1 and P2 have 4 O at 1.49 to 1.61 Å. O1 has 1 P at 1.53 Å, 1 Zn at 1.97 Å (P–O–Zn 128°) and 2 Ba at 2.78 and 2.88 Å. O2 has 1 P at 1.55 Å, 2 Zn at 1.98 and 2.23 Å and 1 Ba at 2.85 Å. O3 has 1 P at 1.49 Å and 2 Ba at 2.62 and 3.13 Å. O4 has 2 P at 1.60 and 1.61 Å (124° apart). O5 has 1 P at 1.51 Å and 3 Ba (1 at 2.71, 1 at 2.75 and 1 at 2.88 Å). O6 and O7 have 1 P at 1.52 to 1.53 Å, 1 Zn at 1.94 to 2.00 Å (P–O–Zn 126 to 127°) and 1 Ba at 2.73 to 2.88 Å. The shortest Zn–Zn distance is 3.22 Å, Ba–P 3.35 Å, Ba–Zn 3.71 Å and Ba–Ba 3.95 Å.", "Formation energy: −2.725 eV per atom, from bcc Ba (space group Im-3m), hcp Zn (space group P6_3/mmc), black P (space group Cmce; measured enthalpies usually start from red P or else from white P, which lies higher) and O₂ molecules.", "Magnetism: no moments survive from a start with parallel spins.", "Band gap (LDA): 4.74 eV, direct, at Γ."]}, "run_times": {"this_calculation": ["The learned potential PET-MAD, first guess at the structure, which DFT may not use (22 atoms): 26 s on 4 vCPUs (Intel Xeon).", "LDA single point (22 atoms, 36 k-points, spin-polarised): 25 s on 4 vCPUs (AMD EPYC).", "LDA single point (22 atoms, 150 k-points): 13 s on 16 vCPUs (AMD EPYC).", "LDA relaxation (22 atoms, 36 k-points, 8 steps): 40 s on 16 vCPUs (AMD EPYC).", "LDA single point with band energies (22 atoms, 36 k-points, bands at 100 k-points): 31 s on 16 vCPUs (AMD EPYC).", "LDA single point with band energies (22 atoms, 36 k-points, bands at 7 k-points): 6 s on 4 vCPUs (AMD EPYC).", "Together these used 26 vCPU-minutes."]}}